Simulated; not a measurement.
{"formula": "CoNi2Pt", "space_group": "P4/mmm", "property": "optical response and colour of a metal", "method": {"name": "r²SCAN", "program": "dft", "known_error": "In our tests on 21 metals, its reflectance near 633 nm missed the measured one by 4 percentage points in the median, but by 19 to 28 in copper, TiN and AuAl₂, and in an earlier test by 38 in VN."}, "notes": ["The spectrum is that of independent particles, without local fields or spin–orbit coupling. The free electrons' damping isn't calculated, but taken as 0.1 eV. The transitions between bands are smeared by 0.1 eV, and their lifetimes, which would smooth peaks and dips, are left out.", "A reflectance is a flat surface's at normal incidence, and the colour is that of its mirror reflection in daylight. They and ε are means over polarisations. The film is free-standing and has that mean ε, and the sunlight is AM1.5G. The sphere is far smaller than the wavelength, and a value for a range is a mean over photon energy.", "These are the figures of the magnetic order that is given, and can change much with that order. The plasma energy and colour can be far off if the moments are false.", "The lowest plasmon is taken as the first energy at which ε₁ rises through zero with an ε₂ under 2, or under 5 if that zero is sharp.", "The remaining notes are on the crystal's structure and ground state.", "r²SCAN puts the magnetic metals Cr, Fe and Co too low in energy beside many of their compounds, so one that has been made can seem unstable, most of all where that element is among its competing phases.", "r²SCAN can give a metal moments that are too large, or that the real one lacks, and can choose the wrong order."], "values": {"unscreened_plasma_energy_of_free_electrons_eV": 6.57, "least_unscreened_plasma_energy_over_polarisations_eV": 6.51, "polarisation_of_plasmon_and_onset": "none, as they are those of the mean ε", "lowest_plasmon_eV": null, "interband_onset_eV": null, "reflectance_percent": {"450 nm": 67, "550 nm": 68, "633 nm": 67, "650 nm": 66}, "permittivity_at_633_nm": {"ε1": -10, "ε2": 31}, "interband_ε2": {"0.5 eV": 48, "0.75 eV": 38, "1 eV": 32, "1.25 eV": 34, "1.5 eV": 33, "2 eV": 29, "3 eV": 15, "5 eV": 5.8}, "plasmonic_quality_−ε1/ε2_at_633_nm": 0.34, "colour_CIELAB": {"L*": 85, "a*": 0, "b*": 0, "C*": 0}, "sunlight_absorbed_by_an_opaque_piece_percent": 31, "daylight_through_a_10_nm_film_percent": 15, "width_of_hyperbolic_range_eV": 0.0, "absorption_of_a_small_sphere_in_water_um2_per_um3": {"400 to 700 nm": 11, "700 to 1350 nm": 4.0}, "mean_interband_ε2_from_800_to_2500_nm": 36}, "structure": {"cell": {"a": 3.624, "c": 3.658}, "sites": [["Co", "1a", 0, 0, 0], ["Ni", "2e", 0, 0.5, 0.5], ["Pt", "1c", 0.5, 0.5, 0]], "relaxed_in": "r²SCAN", "starting_structure": "a calculated one from the Alexandria database"}, "ground_state": {"method": "r²SCAN", "program": "dft", "energy_above_hull_meV_per_atom": 14, "magnetic_order": "ferromagnetic"}, "notes_on_the_results": {"notes": ["The free electrons' plasma energy is 6.57 eV (6.6 across c and 6.5 along c). The mean ε₁ first rises through zero at 8.41 eV, but with an ε₂ of 3.3 that is too damped to count as a plasmon. With such a loss a zero counts only if its width is under a fifth of its energy, and this one's width is more than that energy. The mean ε has no plasmon up to 24 eV.", "The mean ε₂ of the transitions between bands is already over 1 at 0.3 eV, the lowest energy that is looked at, so no onset is given.", "At 633 nm, depending on the polarisation, it reflects 66% across c and 69% along c, a contrast of 3 points.", "The absorption of a small sphere of it in water has no strong, clear peak between 0.5 and 5 eV, but rises to 90 μm² per μm³ by 5 eV. The sphere's plasmon needs ε₁ near −3.5 and a small ε₂."]}, "run_times": {"this_property": ["r²SCAN single point with independent-particle optics (4 atoms, 4,212 k-points, 1,053-point k-mesh for the optics, 77 bands, k·p interpolation between the k-points, spin-polarised): 77 s on 4 vCPUs (AMD EPYC)."]}}